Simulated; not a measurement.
{"formula": "Mg2Cr2O7", "space_group": "C2/m", "property": "refractive index and optical absorption", "method": {"name": "r²SCAN+U by independent particles, moved to HSE06's gap, without excitons, local fields, phonons or spin–orbit coupling", "program": "dft", "known_error": "We have no test on magnets, and in our tests on 54 other crystals with direct gaps over 1.2 eV, it missed the refractive index measured below the gap by 3% on average."}, "notes": ["HSE06 can hold up moments and open a false gap in a compound that is really a metal, as many with one d electron or a mixed valence are.", "The onsets share the error of HSE06's gap. In our tests on 44 magnetic insulators of 3d metals, HSE06 missed the measured gap, mostly an edge of absorption, by 0.7 eV on average, and was usually too wide.", "The remaining notes are on the crystal's structure and ground state.", "r²SCAN+U can choose the wrong magnetic order, or give one to a crystal that really has none."], "caution": "Some of these results are doubtful; see the notes after them.", "values": {"refractive_index_at_long_wavelengths": 2.79, "electronic_permittivity": 8.24, "refractive_index_at_589_nm": 1.52, "refractive_index_at_589_nm_by_polarisation": {"at 19° from a": 0.0, "at 30° from c": 2.24, "along b": 2.31}, "birefringence_at_long_wavelengths": 1.455, "birefringence_at_589_nm": 2.311, "abbe_number": null, "onset_of_direct_absorption_at_1_per_μm_eV": 1.03, "onset_above_band_gap_eV": 0.04, "onset_of_direct_absorption_at_10_per_μm_eV": 1.24, "direct_absorption_at_589_nm_per_μm": null, "efficiency_of_an_ideal_solar_cell_0.5_μm_thick_by_direct_absorption_percent": 25.1}, "structure": {"cell": {"a": 6.109, "b": 8.725, "c": 4.924, "beta": 100.74}, "sites": [["Mg", "4g", 0, 0.3161, 0], ["Cr", "4i", 0.2511, 0, 0.3893], ["O", "2c", 0, 0, 0.5], ["O", "4i", 0.4227, 0, 0.7191], ["O", "8j", 0.2258, 0.1638, 0.2032]], "relaxed_in": "r²SCAN+U (U = 1 eV on Cr)", "starting_structure": "a calculated one from the Alexandria database"}, "ground_state": {"method": "r²SCAN+U", "program": "dft", "energy_above_hull_meV_per_atom": 80, "magnetic_order": "ferromagnetic", "kind_of_order_is_decided_in_this_method": false}, "notes_on_the_results": {"notes": ["Every transition is moved up by 0.55 eV, which makes the least direct gap 1.03 eV, as in HSE06. The band gap in HSE06 is 0.99 eV, and without phonons nothing is absorbed between the two.", "The transition across r²SCAN+U's least direct gap, at Γ, is weak: its Kane energy 2|p|²/m is 0.27 eV, as a mean over polarisations. No transition at that point up to 3.0 eV higher has a mean Kane energy of 1 eV.", "Some polarisation reaches 1 per μm at 1.03 eV, and at 1.22 eV all of them do, a spread of 0.19 eV. The first polarisation lies at 36° from a and the last at 48° from c, 88° apart.", "Up to 8 eV, the mean ε₂, smoothed by 0.1 eV, has peaks of 15 at 1.4 eV and 6.2 at 5.4 eV.", "Light of 589 nm lies above the direct gap, so the index there is the real part of a complex one, which we haven't tested and which can change fast with the wavelength. The mean index rises by 0.1938 from 656 to 486 nm, for an Abbe number of 2.7, which doesn't count, since the crystal absorbs at or near those wavelengths.", "The mean indices, the absorption, its onsets and the efficiency are from n and k averaged over the three principal polarisations, whose permittivities are the eigenvalues of the complex tensor. The electronic permittivity is the mean of those eigenvalues in the static limit, and so needn't be the mean index squared. At 589 nm the three polarisations have indices of 0.00, 2.24 and 2.31, and coefficients 4πk/λ of 52, under 0.01 and under 0.01 per μm. The onsets that are given for single polarisations are for linear ones, which needn't be these. Where the polarisations differ much, a real film or powder can be far from their mean, depending on its grains' size and orientation. For the first polarisation, ε₁ is negative, and a flat face would reflect nearly all of the light, so the coefficient says how fast light dies away inside the crystal, and not how much of a beam is absorbed. No mean absorption is given at that wavelength, since at least one polarisation both absorbs and has a negative ε₁, with a reflectance of over 90%, so its coefficient is no fair measure of its absorption. Strong transitions at lower photon energies push at least one polarisation's ε₁ near or below zero there. Local fields and those transitions' lifetimes would move and weaken that resonance, so the values at this wavelength are only rough.", "Sunlight (AM1.5G) offers 48.9 mA/cm² above the band gap of 0.99 eV, of which a film 500 nm thick on a mirror, with no reflection at its front, absorbs 39.3. With only the radiative loss of a perfect absorber with that gap, a film's efficiency would be 25.1%. That is as uncertain as the absorption near the edge.", "At photon energies where a polarisation has a negative ε₁ and an ε₂ under 0.05, it reflects light and hardly absorbs it, so its k counts as zero in the absorption, the onsets and the efficiency. That holds for a uniform film, and for these smeared lines, which have no far tails. Lines with tails could absorb much of that light, and so could a film of very fine grains, unless all three ε₁ are negative. Counting that k would raise the efficiency from 25.1 to 29.2%.", "The shift exceeds the gap that it corrects, so the strength of the absorption near the edge is uncertain. Where that absorption is strong, the index is uncertain too, even at long wavelengths. In a magnet one shift for all transitions is crude, and those within an ion's own shell, which colour many such crystals, are missing.", "The remaining notes are on the crystal's structure and ground state.", "The crystal's relaxation moved far from the starting structure.", "The crystal's relaxation began in space group C2/c with 22 atoms in the primitive cell, and ended within 0.03 Å of the higher symmetry of space group C2/m.", "Another structure of this formula, one built by analogy with a form of Mg₂V₂O₇, in space group P-1, lies 33 meV per atom below the crystal.", "The magnetic order is undecided, since the lowest states are too close to rank with confidence.", "In our tests on oxides of tetravalent or pentavalent Cr, so narrow a gap in r²SCAN with a U was typically a quarter of HSE06's. So it may be several times too narrow, though the only one that we could set against measurement was too wide."]}, "run_times": {"this_property": ["HSE06 single point with band energies, 2 runs (11 atoms, 75 k-points, bands at 5 k-points, spin-polarised): 36 to 55 s each on 16 vCPUs (Intel Xeon).", "PBEsol+U single point, 5 runs (11 atoms, 3×3×3 k-mesh, spin-polarised): 7 to 20 s each on 4 vCPUs (Intel Xeon), summing to 55 s.", "PBEsol+U search for the lowest filling of the orbitals (11 atoms, 3×3×3 k-mesh, spin-polarised, light settings): 72 s on 4 vCPUs (Intel Xeon).", "r²SCAN+U single point with independent-particle optics (11 atoms, 288 k-points, 72-point k-mesh for the optics, 87 bands, k·p interpolation between the k-points, spin-polarised): 26 s on 16 vCPUs (AMD EPYC).", "r²SCAN+U single point with independent-particle optics (11 atoms, 288 k-points, 1 k-point for the optics, 24 empty bands, spin-polarised): 17 s on 16 vCPUs (AMD EPYC).", "Together these used 44 vCPU-minutes."]}}